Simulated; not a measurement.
{"formula": "Ag2AsS2", "space_group": "C2/m", "property": "electric field gradients and quadrupole couplings", "method": {"name": "r²SCAN", "program": "dft", "known_error": "In our tests on 74 crystals, 83 quadrupole couplings of various elements lay typically 10% from the measured ones, and within 25% four times in five, though small ones can be far off."}, "notes": ["The gradients are for atoms at rest. Vzz is the tensor's principal value of largest size. A coupling is the size of eQVzz/h, for the isotope's tabulated quadrupole moment Q (Stone, IAEA, INDC(NDS)-0833, 2021). A site's number counts its element's sites in the structure's order."], "values": {"sites": {"Ag1": {"Vzz_1e21_V_per_m2": -1.38, "asymmetry": 0.4}, "Ag2": {"Vzz_1e21_V_per_m2": 14.2, "asymmetry": 0.4}, "As": {"Vzz_1e21_V_per_m2": 14.7, "asymmetry": 0.66, "Vzz_axis": "at 36° to its shortest bond (to S)", "isotope": "75As", "quadrupole_coupling_size_MHz": 111, "highest_NQR_line_MHz": 59.2}, "S1": {"Vzz_1e21_V_per_m2": 11.4, "asymmetry": 0.12, "isotope": "33S", "quadrupole_coupling_size_MHz": 19.1, "highest_NQR_line_MHz": 9.59}, "S2": {"Vzz_1e21_V_per_m2": 11.8, "asymmetry": 0.06, "isotope": "33S", "quadrupole_coupling_size_MHz": 19.9, "highest_NQR_line_MHz": 9.94}}}, "structure": {"cell": {"a": 13.83, "b": 3.966, "c": 8.89, "beta": 110.08}, "sites": [["Ag", "4i", 0.0826, 0, 0.3962], ["Ag", "4i", 0.3297, 0, 0.975], ["As", "4i", 0.3471, 0, 0.3969], ["S", "4i", 0.193, 0, 0.2056], ["S", "4i", 0.453, 0, 0.2559]], "relaxed_in": "r²SCAN", "starting_structure": "a calculated one from the Alexandria database"}, "ground_state": {"method": "r²SCAN", "program": "dft", "energy_above_hull_meV_per_atom": 61, "magnetic_order": "none"}, "notes_on_the_results": {"notes": ["By Löwdin's projections, As's p orbital along the axis of Vzz holds 0.81 electrons, and the two across it 1.15 each on average. These counts move charge from anions to cations, so they compare only between sites with like neighbours, and to about 0.03 electron. In our tests such counts followed large changes of a gradient, but not always those of about 10%.", "At Ag1, Ag2, S1 and S2, a coarser mesh of k-points may change the gradient by up to a quarter, or by 0.04 × 10²¹ V/m² where it is small.", "The remaining notes are on the crystal's structure and ground state.", "The crystal lies 61 meV per atom above another structure of this formula, one from the Materials Project in space group Pc."]}, "run_times": {"this_property": ["r²SCAN single point with electric field gradients, 2 runs (10 atoms): 24 s (875 k-points) and 36 s (1,980 k-points) on 16 vCPUs (AMD EPYC).", "r²SCAN single point (10 atoms, 441 k-points): 16 s on 16 vCPUs (AMD EPYC).", "Together these used 20 vCPU-minutes."]}}